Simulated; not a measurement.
{"formula": "Y2RuSn2", "space_group": "C2/m", "property": "Mössbauer parameters", "of": {"nucleus": "99Ru"}, "method": {"name": "r²SCAN", "program": "dft", "known_error": "In our tests its isomer shifts missed 11 measured ones by 0.06 mm/s on average, of a range of 1.9."}, "notes": ["The parameters are for atoms at rest. Velocities are for the γ ray of 89.4 keV. The coupling is eQVzz, for the excited level's tabulated quadrupole moment Q of +231 mb (Stone, IAEA, INDC(NDS)-0833, 2021).", "The isomer shift is against Ru metal, from the density at the nucleus by a straight line that is fitted to the measured shifts of 11 sites. Four of those are complex ions, which we calculated in salts of our own choice. We haven't compared this nucleus's calculated couplings with measured ones.", "Spin–orbit coupling is left out, which can move the gradients at and beside Sn. In our tests it moved some heavy elements' by next to nothing, and Bi's in Bi₂Se₃ by over half."], "caution": "The crystal's structure or ground state is in some doubt; see the notes after the results.", "values": {"sites": {"Ru": {"isomer_shift_mm_per_s": -0.35, "quadrupole_coupling_mm_per_s": 0.46, "Vzz_1e21_V_per_m2": 5.94, "asymmetry": 0.04, "Vzz_axis": "towards a neighbouring Sn"}}}, "structure": {"cell": {"a": 11.004, "b": 4.435, "c": 10.976, "beta": 115.44}, "sites": [["Y", "4i", -0.0008, 0, 0.3308], ["Y", "4i", 0.1861, 0, 0.1267], ["Ru", "4i", 0.2806, 0, 0.6695], ["Sn", "4i", 0.3426, 0, 0.4477], ["Sn", "4i", 0.4716, 0, 0.1174]], "relaxed_in": "r²SCAN", "starting_structure": "a guess, made by putting other elements into another crystal's structure, and relaxing or resizing it with learned potentials"}, "ground_state": {"method": "r²SCAN", "program": "dft", "energy_above_hull_meV_per_atom": 15, "magnetic_order": "none"}, "notes_on_the_results": {"notes": ["By Löwdin's projections, Ru's d orbitals hold 7.60 electrons, and dxy + dx²−y² − (dxz + dyz)/2 − dz² is −0.04, with z along the axis of Vzz. These counts move charge from anions to cations, so they compare only between sites with like neighbours, and to about 0.03 electron. A positive imbalance makes Vzz more positive, but uneven p orbitals, which aren't counted, often outweigh it.", "The remaining notes are on the crystal's structure and ground state.", "The crystal's relaxation moved far from the starting structure.", "Learned potentials relaxed some other structures of this formula and put them higher, and DFT didn't calculate them, so one may still be lower."]}, "run_times": {"this_property": ["r²SCAN single point with electric field gradients, 2 runs (10 atoms): 29 s (960 k-points) and 43 s (1,800 k-points) on 16 vCPUs (AMD EPYC).", "r²SCAN single point (10 atoms, 450 k-points): 24 s on 16 vCPUs (AMD EPYC).", "Together these used 26 vCPU-minutes."]}}